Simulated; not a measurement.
{"formula": "In4Ga4Sn", "space_group": "I4/mmm", "property": "optical response and colour of a metal", "method": {"name": "r²SCAN", "program": "dft", "known_error": "In our tests on 21 metals, its reflectance near 633 nm missed the measured one by 4 percentage points in the median, but by 19 to 28 in copper, TiN and AuAl₂, and in an earlier test by 38 in VN."}, "notes": ["The spectrum is that of independent particles, without local fields or spin–orbit coupling. The free electrons' damping isn't calculated, but taken as 0.1 eV. The transitions between bands are smeared by 0.1 eV, and their lifetimes, which would smooth peaks and dips, are left out.", "A reflectance is a flat surface's at normal incidence, and the colour is that of its mirror reflection in daylight. They and ε are means over polarisations. The film is free-standing and has that mean ε, and the sunlight is AM1.5G. The sphere is far smaller than the wavelength, and a value for a range is a mean over photon energy.", "The lowest plasmon is taken as the first energy at which ε₁ rises through zero with an ε₂ under 2, or under 5 if that zero is sharp. The strongest peak of energy loss can lie far higher. Over 8 eV ε₁ often grazes zero, so the plasmon can be many eV wide, and another zero could have counted. Its energy hasn't been tested against measurement.", "The remaining notes are on the crystal's structure and ground state.", "r²SCAN puts grey tin, the reference for Sn, about 0.1 eV per atom too far below white tin, the metal (against the real difference in Mehl et al., arXiv:2010.07168). So a metal's formation energy can be about 0.1 eV too high for each Sn atom, as our fit to measured intermetallics also finds, with a wide scatter. That changes its energy above the hull only where elemental Sn is a competing phase."], "values": {"unscreened_plasma_energy_of_free_electrons_eV": 9.71, "least_unscreened_plasma_energy_over_polarisations_eV": 9.6, "polarisation_of_plasmon_and_onset": "none, as they are those of the mean ε", "lowest_plasmon_eV": 12.22, "interband_onset_eV": null, "reflectance_percent": {"450 nm": 90, "550 nm": 88, "633 nm": 89, "650 nm": 89}, "permittivity_at_633_nm": {"ε1": -46, "ε2": 20}, "interband_ε2": {"0.5 eV": 116, "0.75 eV": 49, "1 eV": 45, "1.25 eV": 50, "1.5 eV": 41, "2 eV": 17, "3 eV": 5.5, "5 eV": 1.2}, "plasmonic_quality_−ε1/ε2_at_633_nm": 2.3, "colour_CIELAB": {"L*": 95, "a*": 1, "b*": -1, "C*": 1}, "sunlight_absorbed_by_an_opaque_piece_percent": 11, "daylight_through_a_10_nm_film_percent": 11, "width_of_hyperbolic_range_eV": 0.0, "absorption_of_a_small_sphere_in_water_um2_per_um3": {"400 to 700 nm": 3.3, "700 to 1350 nm": 1.1}, "mean_interband_ε2_from_800_to_2500_nm": 53}, "structure": {"cell": {"a": 9.044, "c": 5.025}, "sites": [["In", "8h", 0.3272, 0.3272, 0], ["Ga", "8i", 0.3484, 0, 0], ["Sn", "2a", 0, 0, 0]], "relaxed_in": "r²SCAN", "starting_structure": "a calculated one from the Alexandria database"}, "ground_state": {"method": "r²SCAN", "program": "dft", "energy_above_hull_meV_per_atom": 116, "magnetic_order": "none"}, "notes_on_the_results": {"notes": ["The free electrons' plasma energy is 9.71 eV (9.6 across c and 9.9 along c). With the transitions between bands, the lowest plasmon lies at 12.22 eV, where the mean ε₁ rises through zero and ε₂, with the free electrons' part, is 0.09.", "The mean ε₂ of the transitions between bands is already over 1 at 0.3 eV, the lowest energy that is looked at, so no onset is given. A clear window, in which it stays under 1 just above the plasmon, is looked for only where the plasmon lies under 5 eV.", "The absorption of a small sphere of it in water has no strong, clear peak between 0.5 and 5 eV, but rises to 45 μm² per μm³ by 5 eV. The sphere's plasmon needs ε₁ near −3.5 and a small ε₂."]}, "run_times": {"this_property": ["r²SCAN single point with independent-particle optics (9 atoms, 320 k-points, 80-point k-mesh for the optics, 120 bands, k·p interpolation between the k-points): 86 s on 4 vCPUs (AMD EPYC)."]}}